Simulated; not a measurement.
{"property": "how strain changes a hop's barrier", "host": "zinc-blende GaP", "formula": "GaP", "defect": "Si on a site of Ga paired with a vacancy of Ga", "symbol": "Si_Ga–v_Ga", "method": "Plane-wave PAW DFT, in a supercell of 256 sites with one k-point away from Γ, Gaussian smearing of 0.01 eV and no symmetry, at 0 K and without vibrations, dispersion or spin–orbit coupling. The starts are the lowest form and the highest saddle of the lowest path for long-range travel that a search with elastic bands had found in r²SCAN, without strain and with an older build. That path keeps the vacancy within 5.4 Å of the guest. r²SCAN relaxed the atoms to 0.005 eV/Å without strain, and to 0.01 at each strain of the series. The saddle, to twice those forces, came from a minimum-mode search that tested its curvature and order once but not its ends, and was mostly followed by relaxations across that mode and our own Newton steps along it. HSE06 and PBEsol each moved the atoms again, without strain. Each method has its own lattice and elastic constants, and its cutoff's middle is 450 eV in r²SCAN, 390 eV in HSE06 and 390 eV in PBEsol. Each relaxed cell was searched for lower electronic states. A strained one starts from the unstrained structure and magnetic order, so another form may come lower under strain. Dipoles come from the stress less the perfect supercell's, averaged over the defect's own symmetry. Charged formation energies have Kumagai and Oba's correction, with r²SCAN's static permittivity and its slope in the strain. Their dipoles take the band edge's own slope, in place of the program's estimated offset. A barrier is a plain difference of energies.", "known_error": "This kind missed its check against measurements. The main methods missed five measured migration volumes, all small, by 93% of their mean size on average. Only one was in a host with a gap, germanium, where r²SCAN has the right sign but over twice the size. No saddle's anisotropy was checked. A migration volume can depend on the supercell's size, mostly in oxides and Ge. In r²SCAN a larger supercell changed 13 of 77 migration volumes by over 10% and 0.5 Å³, with a median of 19% among those. Ten of them were among the 32 in oxides, and two among the five in Ge.", "definitions": "Strain and stress are positive in tension. The conventional cell's a lies along x and its b in the plane of x and y, and tensors are listed as xx, yy, zz, yz, xz and xy. The elastic dipole is minus the formation energy's slope in the strain, with the atoms' chemical potentials fixed. The relaxation volume is that energy's slope in the pressure, where 1 Å³ is 6.24 meV/GPa. It's the crystal's change of volume at a fixed number of sites. An atom's listed neighbours are only its nearest, and may leave out bonds that are over about a tenth longer. So these volumes and the series leave out the new site that a vacancy's atom may take elsewhere, which its formation volume and enthalpy would include. A charged defect's values depend on where its electrons go, and have the Fermi level tied to the valence band's top unless they name the conduction band. Where a strain splits either edge, dipoles and slopes take its mean. The barrier is the saddle's energy over the lowest form's, which needn't lie beside it, and leaves out the defect's formation. The migration dipole is the saddle's less the mean over the lowest form's orientations, and a positive migration volume means that pressure raises the barrier. Under biaxial strain the crystal is a film on the named plane with a free face, and under uniaxial stress a bar along the named direction with free sides, both by linear elasticity. Slopes are for the printed orientation under each equivalent plane or direction. The series takes at each sign the one that lowers the energy most, as if the defect could turn, and does so for the form and the saddle separately, so it gives the easiest copy of this hop, which needn't be enough for long-range travel. The barrier's slopes hold only while a strain splits the lowest form's orientations by less than kT.", "notes": ["This charge needn't be the stable one at a given Fermi level.", "The series has no value for the saddle at a biaxial strain of -2%, since the search left this saddle."], "host_crystal": {"space_group": "F-43m", "a_b_c_Å": {"r²SCAN": [5.452, 5.452, 5.452], "HSE06": [5.465, 5.465, 5.465], "PBEsol": [5.438, 5.438, 5.438]}, "volume_per_atom_Å3": {"r²SCAN": 20.26, "HSE06": 20.4, "PBEsol": 20.1}, "bulk_modulus_GPa": {"r²SCAN": 88, "HSE06": 88, "PBEsol": 85}, "elastic_constants_in_r²SCAN_GPa": {"C11": 142, "C12": 61, "C44": 73}, "band_gap_eV": {"r²SCAN": 1.85, "HSE06": 2.27, "PBEsol": 1.46}, "gap_under_pressure_meV_per_GPa": {"r²SCAN": -19.1, "HSE06": -20.1, "PBEsol": -21.1}}, "lowest_form": {"charge": -2, "net_spin_μB": 0, "structure_in_r²SCAN": {"point_group_within_0.04_Å": "m", "in_words": "One Si has 4 P at 2.23 to 2.31 Å, and lies on a site of Ga, which in the perfect crystal has 4 neighbours at a mean 2.36 Å. A site of Ga, which in the perfect crystal has 4 neighbours at a mean 2.36 Å, is empty, with 4 P at 2.14 to 2.23 Å from its middle.", "nearest_atoms_Å": ["Si -1.35 -1.35 -0.04", "P 0.12 2.60 1.26", "P 2.60 0.12 1.26", "P 2.58 2.58 -1.21", "P 0.01 0.01 -1.16", "P -2.72 -2.72 -1.28", "P -2.67 -0.06 1.34", "P -0.06 -2.67 1.34"]}, "Bader_charges_and_volumes_in_r²SCAN": "Si +2.01 e and 9.7 Å³; the perfect host's Ga +0.92 e and 14.7 Å³; the perfect host's P -0.92 e and 25.8 Å³", "elastic_dipole_eV": {"r²SCAN": [-8.6, -8.6, -9.8, -0.1, -0.1, 0.6], "HSE06": [-9.0, -9.0, -10.2, -0.1, -0.1, 0.6], "PBEsol": [-10.6, -10.6, -11.7, 0.0, 0.0, 0.5]}, "relaxation_volume_Å3": {"r²SCAN": -16.4, "HSE06": -17.1, "PBEsol": -20.7}, "relaxation_volume_with_the_Fermi_level_at_the_conduction_band_Å3": {"r²SCAN": -10.3, "HSE06": -10.7, "PBEsol": -13.9}}, "saddle": {"charge": -2, "net_spin_μB": 0, "structure_in_r²SCAN": {"point_group_within_0.04_Å": "m", "in_words": "One Si lies between the sites, with 1 P at 2.16 Å and 2 P at 2.58 Å. A site of Ga, which in the perfect crystal has 4 neighbours at a mean 2.36 Å, is empty, with 3 P at 2.12 to 2.25 Å and 1 P at 2.80 Å from its middle. A site of Ga, which in the perfect crystal has 4 neighbours at a mean 2.36 Å, is empty, with 4 P at 2.16 to 2.25 Å from its middle. The host's other largest moves are P by 0.44 Å.", "nearest_atoms_Å": ["Si 0.00 0.00 0.37", "P -2.58 -2.58 -1.43", "P 0.28 0.28 -1.76", "P 2.62 2.62 -1.41", "P -2.48 0.05 1.16", "P 0.05 -2.48 1.16", "P -0.07 2.46 1.16", "P 2.46 -0.07 1.16"]}, "Bader_charges_and_volumes_in_r²SCAN": "Si +1.40 e and 12.6 Å³", "elastic_dipole_eV": {"r²SCAN": [-13.3, -13.3, -3.6, -0.4, -0.4, -0.9], "HSE06": [-13.7, -13.7, -4.2, -0.8, -0.8, -0.7], "PBEsol": [-14.8, -14.8, -6.4, -0.5, -0.5, -0.8]}, "relaxation_volume_Å3": {"r²SCAN": -18.3, "HSE06": -19.2, "PBEsol": -22.7}, "relaxation_volume_with_the_Fermi_level_at_the_conduction_band_Å3": {"r²SCAN": -12.2, "HSE06": -12.8, "PBEsol": -15.9}}, "hop": {"largest_moves_between_its_ends": "Si by (2.7, 2.7, 0.0) Å", "barrier_eV": {"r²SCAN": 2.54, "HSE06": 2.63, "PBEsol": 2.23}, "migration_dipole_eV": {"r²SCAN": [-4.3, -4.3, 5.3, -0.4, -0.4, -0.9], "HSE06": [-4.3, -4.3, 5.2, -0.8, -0.8, -0.7], "PBEsol": [-3.8, -3.8, 4.5, -0.5, -0.5, -0.8]}, "migration_volume_Å3": {"r²SCAN": -2.0, "HSE06": -2.1, "PBEsol": -2.0}, "slopes_of_the_barrier": {"meV_per_%_of_biaxial_strain": {"(0 0 1)": {"r²SCAN": 131, "HSE06": 130, "PBEsol": 117}, "(0 1 0), (1 0 0)": {"r²SCAN": -47, "HSE06": -45, "PBEsol": -41}}, "meV_per_%_of_strain_under_uniaxial_stress": {"[1 1 0]": {"r²SCAN": 73, "HSE06": 70, "PBEsol": 66}, "[1 -1 0]": {"r²SCAN": 56, "HSE06": 57, "PBEsol": 49}, "[1 0 -1], [0 1 -1]": {"r²SCAN": -27, "HSE06": -30, "PBEsol": -25}, "[0 1 1], [1 0 1]": {"r²SCAN": -19, "HSE06": -14, "PBEsol": -15}}}, "classical_rates_with_an_assumed_prefactor_of_1e13_per_s": {"at_400_°C": {"log10_of_hops_per_s": {"r²SCAN": -6.0, "HSE06": -6.7, "PBEsol": -3.7}, "factor_at_1_GPa_of_pressure": {"r²SCAN": 1.2, "HSE06": 1.3, "PBEsol": 1.2}, "range_of_the_methods_in_decades": 3.0}}}, "agreement_of_the_methods": "Each of the defect's volumes and slopes has 3 methods. Of the 11 that aren't close to zero, they agree on every sign, and their range is a median 17% of the largest size.", "series_in_r²SCAN": {"hydrostatic_pressure": {"volume_change_%": [-1.5, 0.0, 1.5], "pressure_GPa": [1.36, 0.0, -1.27], "lowest_form": {"mean_distance_from_Si_to_its_4_nearest_P_Å": [2.276, 2.285, 2.294], "mean_distance_from_an_empty_site_of_Ga_to_its_neighbours_Å": [2.131, 2.165, 2.198]}, "saddle": {"mean_distance_from_Si_to_its_1_nearest_P_Å": [2.148, 2.163, 2.169], "mean_distance_from_an_empty_site_of_Ga_to_its_neighbours_Å": [2.264, 2.282, 2.305]}, "barrier_eV": [2.528, 2.542, 2.557]}, "biaxial_strain_on_(0 0 1)_unless_another_is_named": {"strain_%": [-2.0, -1.0, 0.0, 1.0, 2.0], "stress_GPa": [-3.24, -1.57, 0.0, 1.46, 2.83], "volume_change_per_unit_strain": 1.15, "lowest_form": {"plane": ["(0 1 0)", "(0 1 0)", null, "(0 0 1)", "(0 0 1)"], "mean_distance_from_Si_to_its_4_nearest_P_Å": [2.269, 2.277, 2.285, 2.291, 2.296], "mean_distance_from_an_empty_site_of_Ga_to_its_neighbours_Å": [2.118, 2.141, 2.165, 2.193, 2.222]}, "saddle": {"plane": [null, "(0 0 1)", null, "(0 1 0)", "(0 1 0)"], "mean_distance_from_Si_to_its_1_nearest_P_Å": [null, 2.147, 2.163, 2.17, 2.177], "mean_distance_from_an_empty_site_of_Ga_to_its_neighbours_Å": [null, 2.272, 2.282, 2.301, 2.32]}, "barrier_eV": [null, 2.426, 2.542, 2.499, 2.437]}, "uniaxial_stress_along_[1 1 0]_unless_another_is_named": {"strain_%": [-1.0, 0.0, 1.0], "stress_GPa": [-1.52, 0.0, 1.45], "volume_change_per_unit_strain": 0.56, "lowest_form": {"direction": ["[0 1 1]", null, "[1 1 0]"], "mean_distance_from_Si_to_its_4_nearest_P_Å": [2.281, 2.285, 2.287], "mean_distance_from_an_empty_site_of_Ga_to_its_neighbours_Å": [2.153, 2.165, 2.179]}, "saddle": {"direction": ["[1 1 0]", null, "[1 0 -1]"], "mean_distance_from_Si_to_its_1_nearest_P_Å": [2.162, 2.163, 2.168], "mean_distance_from_an_empty_site_of_Ga_to_its_neighbours_Å": [2.269, 2.282, 2.29]}, "barrier_eV": [2.472, 2.542, 2.528]}}, "run_times": ["r²SCAN relaxation and search for lower states of the perfect supercell, in the DFT code (256 atoms): 176 s on 32 vCPUs (AMD EPYC).", "r²SCAN relaxation and search for lower states, in the DFT code (255 atoms): 169 s on 32 vCPUs (AMD EPYC).", "r²SCAN relaxations and searches for lower states under strain of the perfect supercell, in the DFT code, 6 runs (256 atoms): 302 to 649 s each on 32 vCPUs (AMD EPYC).", "r²SCAN relaxations and searches for lower states under strain, in the DFT code (255 atoms): 4,176 s on 32 vCPUs (Intel Xeon).", "r²SCAN saddle search and search for lower states, in the DFT code (255 atoms): 2,305 s on 32 vCPUs (Intel Xeon).", "r²SCAN saddle searches and searches for lower states under strain, in the DFT code (255 atoms): 12,010 s on 32 vCPUs (Intel Xeon).", "HSE06 relaxation and search for lower states of the perfect supercell, in the DFT code (256 atoms): 56 s on one H200.", "HSE06 relaxation and search for lower states, in the DFT code (255 atoms): 2,800 s on 32 vCPUs (AMD EPYC 9755).", "HSE06 saddle search and search for lower states, in the DFT code (255 atoms): 3,173 s on 32 vCPUs (AMD EPYC 9755).", "PBEsol relaxation and search for lower states of the perfect supercell, in the DFT code (256 atoms): 196 s on 16 vCPUs (AMD EPYC).", "PBEsol relaxation and search for lower states, in the DFT code (255 atoms): 230 s on 16 vCPUs (AMD EPYC).", "PBEsol saddle search and search for lower states, in the DFT code (255 atoms): 469 s on 16 vCPUs (Intel Xeon)."]}